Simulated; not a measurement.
{"formula": "Lu4Ir7Ge6", "space_group": "Im-3m", "property": "electric field gradients and quadrupole couplings", "method": {"name": "r²SCAN", "program": "dft", "known_error": "These runs use's own PAW data, which differ from the ground state's."}, "notes": ["The gradients are for atoms at rest. Vzz is the tensor's principal value of largest size. A coupling is the size of eQVzz/h, for the isotope's tabulated quadrupole moment Q (Stone, IAEA, INDC(NDS)-0833, 2021). A site's number counts its element's sites in the structure's order.", "Spin–orbit coupling is left out, which can move the gradients at and beside Lu and Ir. In our tests it moved some heavy elements' by next to nothing, and Bi's in Bi₂Se₃ by over half."], "caution": "Some of these results are doubtful; see the notes after them.", "values": {"sites": {"Lu": {"Vzz_1e21_V_per_m2": 37.8, "asymmetry": 0.0, "isotope": "175Lu", "quadrupole_coupling_size_MHz": 3194, "highest_NQR_line_MHz": 684}, "Ir1": {"Vzz_1e21_V_per_m2": 0.0}, "Ir2": {"Vzz_1e21_V_per_m2": 5.29, "asymmetry": 0.0, "Vzz_axis": "along ⟨100⟩", "isotope": "191Ir", "quadrupole_coupling_size_MHz": 104, "highest_NQR_line_MHz": 52.2}, "Ge": {"Vzz_1e21_V_per_m2": -0.09, "asymmetry": 0.0, "isotope": "73Ge", "quadrupole_coupling_size_MHz": 0.423, "highest_NQR_line_MHz": 0.071}}}, "structure": {"cell": {"a": 8.272}, "sites": [["Lu", "8c", 0.25, 0.25, 0.25], ["Ir", "2a", 0, 0, 0], ["Ir", "12d", 0.25, 0, 0.5], ["Ge", "12e", 0.3166, 0, 0]], "relaxed_in": "r²SCAN", "starting_structure": "a calculated one from the Open Quantum Materials Database"}, "ground_state": {"method": "r²SCAN", "program": "dft", "energy_above_hull_meV_per_atom": 0, "magnetic_order": "none"}, "notes_on_the_results": {"notes": ["By Löwdin's projections in the DFT code, Ir2's d orbitals hold 8.05 electrons, and dxy + dx²−y² − (dxz + dyz)/2 − dz² is +0.17, with z along the axis of Vzz. These counts move charge from anions to cations, so they compare only between sites with like neighbours, and to about 0.03 electron. A positive imbalance makes Vzz more positive, but uneven p orbitals, which aren't counted, often outweigh it.", "The gradient at Ir2 is less sure than the known error says.", "At Lu and Ge, a coarser mesh of k-points may change the gradient by up to a quarter, or by 0.04 × 10²¹ V/m² where it is small."]}, "run_times": {"this_property": ["r²SCAN single point with electric field gradients (17 atoms, 9×9×9 k-mesh): 74 s on 4 vCPUs (Intel Xeon).", "r²SCAN single point with electric field gradients on a coarser k-mesh as a check (17 atoms, 7×7×7 k-mesh): 38 s on 4 vCPUs (Intel Xeon).", "r²SCAN single point (17 atoms, 7×7×7 k-mesh): 42 s on 4 vCPUs (AMD EPYC).", "Together these used 10 vCPU-minutes."]}}